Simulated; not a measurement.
{"formula": "Fe3GeN", "space_group": "Cmcm", "property": "magnetic moments under pressure", "method": {"name": "r²SCAN, from cells of slightly less and more volume with the shape and atoms relaxed, at 0 K", "program": "dft", "known_error": "In our tests of r²SCAN on three strongly magnetic metals, the net moment's fall with pressure was within 12% of the measured one in two of them, but three times too small in YFe₂, and in 29 crystals whose d ln m/d ln V was 1 or more, another meta-GGA found no magnetic order in half, and typically differed by a factor of two in the rest."}, "notes": ["The remaining notes are on the crystal's structure and ground state.", "r²SCAN can give a metal moments that are too large, or that the real one lacks, and can choose the wrong order."], "values": {"log_moment_slope_with_log_volume": 1.37, "hydrostatic_bulk_modulus_GPa": 103}, "structure": {"cell": {"a": 2.904, "b": 10.179, "c": 7.613}, "sites": [["Fe", "4c", 0, 0.0069, 0.25], ["Fe", "8f", 0, 0.3697, 0.0481], ["Ge", "4c", 0, 0.7367, 0.25], ["N", "4a", 0, 0, 0]], "relaxed_in": "r²SCAN", "starting_structure": "a calculated one from the Open Quantum Materials Database"}, "ground_state": {"method": "r²SCAN", "program": "dft", "energy_above_hull_meV_per_atom": 118, "magnetic_order": "antiferromagnetic"}, "notes_on_the_results": {"notes": ["With 2% less and more volume (steps of 0.02 in ln V), and the shape and atoms relaxed, in the same magnetic order, the pressure changes by +1.96 and −2.16 GPa, which is a bulk modulus of 103 GPa. Each 1% of volume changes a by 0.46%, b by 0.31% and c by 0.24%.", "The integral of the spin density's size, which is 1.63 μB per atom, changes by −3.09% when squeezed and by +2.38% when stretched, so d ln m/d ln V is 1.37."]}, "run_times": {"this_property": ["r²SCAN relaxation in a fixed cell, 8 runs (20 atoms, 390 k-points, spin-polarised): from 27 s (3 steps) to 47 s (5 steps) on 16 vCPUs (AMD EPYC), summing to 4.8 min."]}}